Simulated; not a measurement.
{"layers_of": "EtCp", "formula": "C7H9", "series": "Only the coverage changes.", "abbreviations": {"EtCp": "ethylcyclopentadienyl, C7H9"}, "face": "IrSi(011)", "about": "Part of a network of reactions for the thermal atomic layer deposition of IrSi on itself. The slab was cut from the crystal at rev-vdW-DF2's lattice (a = 5.556, b = 3.295, c = 6.265 Å), and is 7.4 Å thick, with its lowest 50% of atoms held and Si outermost. In rev-vdW-DF2 it had the lowest surface energy, by only 1 to 3%, of 38 endings of 9 low-index faces that aren't polar, each in its smallest cell, at chemical potentials midway between those of the film's equilibria with its two neighbouring solids. In rev-vdW-DF2's tests of this slab with Cl, CO and an adatom, a finer k-mesh than the energies' moved an energy of adsorption by up to 0.03 eV (1.6%), and more held layers by 0.07 eV (4.1%), where the percentages are of those energies' mean size.", "method": "Plane-wave PAW DFT in our DFT code. rev-vdW-DF2 made the structures and vibrations, from starts that learned potentials proposed, and r²SCAN+rVV10, optB88-vdW and RPBE are single points on those structures. optB88-vdW is close kin to rev-vdW-DF2, so their agreement shows little. RPBE has no dispersion, so it binds large fragments too weakly, to the slab and to each other. A star marks what is adsorbed. Energies are electronic, with no zero-point energy unless they say so. PET-MAD ran with D3 dispersion. The slab is Ir48Si48, with its lowest 48 atoms held, in a cell of 1.57 nm² by 27.5 Å, with a dipole correction. Its k-mesh is 2×2 shifted for structures and 2×2 shifted for energies, which are extrapolated from a Gaussian smearing of 0.2 eV. Each energy had a search for lower electronic states. rev-vdW-DF2's also tested for a magnet, and the other methods have spin only where it found one. Each layer is the lowest that was found with every copy whole and touching the slab, and with no atom of the slab over about 1.8 Å from its site. It has to repeat with the cell, so an order that doesn't fit is missed. Copies may not come within bonding distance, of about 1.25 single bonds, except by metal, Si or B atoms, or as bare P. Nothing here tests a layer against breaking up, or against a compound of the film. The cell holds only a few copies, and some counts can't pack evenly in it. So where the binding jumps, and by how much, depends on the cell as well as on the ligand. ", "known_errors": ["Against 9 binding energies of H, O and small molecules on Ru, Rh and Ir, derived from measurements, the mean absolute error was 0.33 eV (29% of the mean size) in rev-vdW-DF2, 0.49 (43%) in r²SCAN+rVV10, 0.33 (29%) in optB88-vdW and 0.29 (25%) in RPBE. In rev-vdW-DF2, all of them were too strong. RPBE's error is mostly that of NH₃ and two alkanes, which it binds too weakly or not at all. In rev-vdW-DF2, 7 differences between them of over 0.2 eV (0.61 on average) were 25% off, and 100% had the right sign. So rev-vdW-DF2 missed our pass mark (0.2 eV and 25%, with differences under 50% off and 85% right in sign). Trends between faces are barely tested. No measured case had a halogen, a precursor or a large ligand, or was on Mo or a compound.", "Against the 7 densest layers seen in vacuum on Ru and Rh, the mean absolute error was 0.10 of a layer (17% of the mean size) in rev-vdW-DF2, 0.14 (23%) in r²SCAN+rVV10, 0.10 (17%) in optB88-vdW and 0.08 (14%) in RPBE. Ours end where one more molecule binds by under 30 kT, partly at assumed temperatures, and Cl's and Br's were 56% and 31% too dense in rev-vdW-DF2, though slow sticking may limit the measured ones. Against 2 measured falls of binding with coverage on Ru, the mean absolute error was 0.18 eV (41% of the mean size) in rev-vdW-DF2, 0.15 (34%) in r²SCAN+rVV10, 0.18 (40%) in optB88-vdW and 0.07 (16%) in RPBE. So rev-vdW-DF2 met our pass mark (20% in the layers, and 0.2 eV and 50% in the falls). No measured case was of a large ligand, or on Mo or a compound.", "For 42 random fragments and faces, a search twice as long from another seed differed by 0.010 eV a copy on average over 216 counts (4% of their mean change with coverage), and 0.24 at worst, where no atom of the slab had moved by over 0.8 Å. Where one had, it was 0.037 eV a copy on average over 69 counts (11% of their mean change with coverage), and 0.23 at worst.", "In 54 random cases with no spin in the narrower cells, VASP's r²SCAN+rVV10 gave the changes in a copy's mean energy with coverage within 0.011 eV of this program's on average (2.4% of their mean size), and 0.05 eV at worst."], "search": "At each count the learned potential PET-MAD began 64 to 128 relaxations, of ordered and random arrangements and of changes to the lowest. Another learned potential also ranked the lowest, with short anneals. DFT relaxed up to 5 of each count, and a lower one may exist.", "reaction": "7 CH4(g) → (EtCp)* + 9.5 H2(g)", "how_to_read": "A further copy's energy is the mean for those added since the row before. Structures have z from the clean slab's highest atom, and leave out H. Distances between copies leave out H.", "clean_face_in_rev-vdW-DF2": {"sides_Å": [[13.18, 0.0], [-5.57, 11.94]], "repeats_of_its_smallest_cell": 4, "work_function_eV": 4.95, "highest_atoms_Å": "Si 3.93 8.14 -1.54; Si -0.75 11.13 -1.54; Si 8.62 5.16 -1.54; Si 0.13 2.17 -1.54; Si 5.28 11.49 -1.54; Si 6.16 2.53 -1.54; Si -3.21 8.50 -1.54; Si 1.47 5.52 -1.54; Ir 6.87 0.32 -0.82; Ir 2.18 3.30 -0.82; Ir 5.99 9.27 -0.82; Ir -2.50 6.29 -0.82; Ir 1.63 7.85 -0.82; Ir -3.06 10.84 -0.82; Ir 6.31 4.87 -0.82; Ir 11.00 1.88 -0.82; Ir 7.51 11.87 -0.60; Ir 8.39 2.92 -0.60; Ir -0.98 8.88 -0.60; Ir 3.71 5.90 -0.60; Ir 3.34 10.33 -0.60; Ir 4.22 1.38 -0.60; Ir 8.02 7.35 -0.60; Ir -0.47 4.36 -0.60; Si 1.00 10.04 0.00; Si 1.89 1.09 0.00; Si 5.69 7.06 0.00; Si 10.38 4.07 0.00; Si 9.12 0.68 0.00; Si 4.43 3.66 0.00; Si 8.24 9.63 0.00; Si -0.25 6.65 0.00"}, "layers": [{"copies": 1, "per_nm²": 0.6, "each_further_copy_eV": {"rev-vdW-DF2": 5.79, "r²SCAN+rVV10": 6.42, "optB88-vdW": 5.81, "RPBE": 7.88, "range": "2.09 eV, 32% of their mean size (0.63 eV without RPBE)", "signs": "agree"}, "in_rev-vdW-DF2": {"copies_by_their_bonds": {"C to 1 Ir; C to 1 Si (×2)": 1}, "bonds_to_the_slab_Å": {"C–Ir": "2.24", "C–Si": "1.93"}, "mean_bader_charge_e": -1.13, "work_function_eV": 4.61, "largest_move_of_a_slab_atom_Å": 0.18, "structure_Å": "C 1.25 3.66 3.56; C 0.87 5.06 3.06; C -0.54 5.20 2.59; C -1.53 4.28 2.60; C -2.76 4.75 1.93; C -2.45 6.18 1.47; C -1.00 6.45 1.91"}}, {"copies": 2, "per_nm²": 1.3, "each_further_copy_eV": {"rev-vdW-DF2": 5.73, "r²SCAN+rVV10": 6.37, "optB88-vdW": 5.71, "RPBE": 7.92, "range": "2.21 eV, 34% of their mean size (0.66 eV without RPBE)", "signs": "agree"}, "mean_of_all_copies_eV": {"rev-vdW-DF2": 5.76, "r²SCAN+rVV10": 6.4, "optB88-vdW": 5.76, "RPBE": 7.9}, "in_rev-vdW-DF2": {"copies_by_their_bonds": {"C to 1 Ir; C to 1 Si (×2)": 2}, "bonds_to_the_slab_Å": {"C–Ir": "2.24", "C–Si": "1.92 to 1.94"}, "to_the_nearest_other_copy_Å": "3.79", "mean_bader_charge_e": -1.16, "work_function_eV": 4.42, "largest_move_of_a_slab_atom_Å": 0.19, "structure_Å": "C 6.50 2.46 3.64; C 7.44 1.37 3.13; C 8.76 1.86 2.62; C 9.71 0.95 1.90; C 10.88 1.83 1.44; C 10.52 3.26 1.90; C 9.22 3.13 2.61; C 9.79 6.77 3.52; C 9.31 8.16 3.13; C 7.91 8.23 2.61; C 6.95 7.28 2.62; C 5.71 7.70 1.90; C 5.99 9.14 1.43; C 7.43 9.45 1.89"}}, {"copies": 3, "per_nm²": 1.9, "each_further_copy_eV": {"rev-vdW-DF2": 5.77, "r²SCAN+rVV10": 6.46, "optB88-vdW": 5.76, "RPBE": 7.93, "range": "2.17 eV, 33% of their mean size (0.70 eV without RPBE)", "signs": "agree"}, "mean_of_all_copies_eV": {"rev-vdW-DF2": 5.76, "r²SCAN+rVV10": 6.42, "optB88-vdW": 5.76, "RPBE": 7.91}, "in_rev-vdW-DF2": {"copies_by_their_bonds": {"C to 1 Ir; C to 1 Si (×2)": 3}, "bonds_to_the_slab_Å": {"C–Ir": "2.21 to 2.22", "C–Si": "1.93 to 1.97"}, "to_the_nearest_other_copy_Å": "3.71 to 4.25", "mean_bader_charge_e": -1.15, "work_function_eV": 4.27, "largest_move_of_a_slab_atom_Å": 0.32, "structure_Å": "C 6.86 1.79 4.45; C 7.94 1.60 3.39; C 7.96 0.25 2.74; C 9.09 -0.17 1.87; C 8.78 -1.59 1.44; C 7.36 -1.88 1.92; C 7.00 -0.70 2.75; C 4.74 8.15 4.00; C 3.87 7.12 3.28; C 4.62 5.97 2.70; C 4.24 4.67 2.71; C 5.11 3.81 1.87; C 6.24 4.73 1.38; C 5.87 6.15 1.89; C 0.81 2.38 3.74; C -0.06 1.29 3.10; C 0.71 0.10 2.61; C 0.30 -1.19 2.64; C 1.21 -2.10 1.89; C 2.37 -1.20 1.42; C 2.01 0.23 1.88"}}, {"copies": 4, "per_nm²": 2.5, "each_further_copy_eV": {"rev-vdW-DF2": 5.69, "r²SCAN+rVV10": 6.39, "optB88-vdW": 5.63, "RPBE": 8.01, "range": "2.38 eV, 37% of their mean size (0.76 eV without RPBE)", "signs": "agree"}, "mean_of_all_copies_eV": {"rev-vdW-DF2": 5.74, "r²SCAN+rVV10": 6.41, "optB88-vdW": 5.73, "RPBE": 7.94}, "in_rev-vdW-DF2": {"copies_by_their_bonds": {"C to 1 Ir; C to 1 Si (×2)": 4}, "bonds_to_the_slab_Å": {"C–Ir": "2.20 to 2.21", "C–Si": "1.93 to 1.97"}, "to_the_nearest_other_copy_Å": "3.70", "mean_bader_charge_e": -1.16, "work_function_eV": 4.14, "largest_move_of_a_slab_atom_Å": 0.35, "structure_Å": "C -2.52 7.74 4.43; C -1.44 7.53 3.37; C -1.43 6.18 2.73; C -0.29 5.75 1.87; C -0.61 4.33 1.43; C -2.03 4.05 1.92; C -2.40 5.23 2.74; C 6.85 1.77 4.43; C 7.93 1.56 3.37; C 7.95 0.21 2.73; C 9.09 -0.22 1.87; C 8.77 -1.64 1.43; C 7.34 -1.92 1.92; C 6.98 -0.74 2.74; C 4.74 8.13 3.99; C 3.86 7.09 3.29; C 4.61 5.94 2.70; C 4.22 4.64 2.70; C 5.08 3.78 1.85; C 6.22 4.71 1.37; C 5.85 6.12 1.87; C 0.94 2.15 4.00; C 0.06 1.12 3.29; C 0.81 -0.03 2.70; C 0.42 -1.33 2.70; C 1.28 -2.19 1.85; C 2.41 -1.26 1.37; C 2.04 0.15 1.87"}}, {"copies": 5, "per_nm²": 3.2, "each_further_copy_eV": {"rev-vdW-DF2": 6.87, "r²SCAN+rVV10": 7.83, "optB88-vdW": 6.44, "RPBE": 8.74, "range": "2.30 eV, 31% of their mean size (1.39 eV without RPBE)", "signs": "agree"}, "mean_of_all_copies_eV": {"rev-vdW-DF2": 5.97, "r²SCAN+rVV10": 6.69, "optB88-vdW": 5.87, "RPBE": 8.1}, "in_rev-vdW-DF2": {"copies_by_their_bonds": {"C to 1 Ir; C to 1 Si (×2)": 3, "C to 1 Si": 2}, "bonds_to_the_slab_Å": {"C–Ir": "2.19 to 2.21", "C–Si": "1.92 to 1.97"}, "to_the_nearest_other_copy_Å": "3.40 to 3.60", "mean_bader_charge_e": -0.95, "work_function_eV": 4.2, "largest_move_of_a_slab_atom_Å": 0.24, "structure_Å": "C -1.22 1.32 5.13; C 0.09 0.54 5.23; C 1.02 0.72 4.07; C 2.31 0.05 3.96; C 2.92 0.43 2.80; C 2.03 1.38 2.08; C 0.85 1.51 2.97; C 4.86 9.39 4.67; C 6.12 8.56 4.89; C 7.18 8.75 3.84; C 8.36 7.90 3.70; C 9.13 8.34 2.67; C 8.48 9.54 2.08; C 7.24 9.72 2.88; C 2.56 5.34 4.61; C 3.04 4.35 3.54; C 4.25 4.78 2.77; C 5.01 3.86 1.87; C 6.20 4.70 1.35; C 5.96 6.13 1.86; C 4.79 6.02 2.76; C 0.72 10.02 5.06; C -0.18 9.96 3.81; C 0.26 8.88 2.87; C -0.22 7.62 2.83; C 0.49 6.78 1.83; C 1.64 7.68 1.31; C 1.35 9.08 1.88; C 7.05 2.17 4.46; C 7.65 1.26 3.40; C 8.89 1.77 2.73; C 9.71 0.87 1.87; C 10.89 1.73 1.36; C 10.60 3.16 1.88; C 9.39 3.02 2.75"}}, {"copies": 6, "per_nm²": 3.8, "each_further_copy_eV": {"rev-vdW-DF2": 7.43, "r²SCAN+rVV10": 8.42, "optB88-vdW": 6.94, "RPBE": 9.51, "range": "2.57 eV, 32% of their mean size (1.48 eV without RPBE)", "signs": "agree"}, "mean_of_all_copies_eV": {"rev-vdW-DF2": 6.21, "r²SCAN+rVV10": 6.98, "optB88-vdW": 6.05, "RPBE": 8.33}, "in_rev-vdW-DF2": {"copies_by_their_bonds": {"C to 1 Si": 5, "C to 1 Ir; C to 1 Si (×2)": 1}, "bonds_to_the_slab_Å": {"C–Ir": "2.18", "C–Si": "1.92 to 1.96"}, "to_the_nearest_other_copy_Å": "3.12 to 3.37", "mean_bader_charge_e": -0.69, "work_function_eV": 4.27, "largest_move_of_a_slab_atom_Å": 0.23, "structure_Å": "C 8.29 7.62 5.36; C 7.10 8.52 5.05; C 6.24 8.05 3.92; C 4.96 8.66 3.57; C 4.41 8.00 2.51; C 5.33 6.91 2.10; C 6.48 7.03 3.04; C -0.94 12.10 5.88; C -0.36 12.78 4.63; C 0.28 11.80 3.70; C -0.23 11.25 2.55; C 0.66 10.14 2.09; C 1.81 10.21 3.03; C 1.55 11.15 3.98; C -1.06 7.77 6.35; C -1.09 8.43 4.97; C -0.51 7.55 3.91; C -1.17 6.90 2.89; C -0.18 6.15 2.07; C 1.13 6.43 2.72; C 0.91 7.23 3.80; C 8.44 13.46 4.98; C 7.79 13.16 3.62; C 8.24 11.86 3.02; C 7.47 10.84 2.50; C 8.35 9.72 2.09; C 9.71 10.17 2.44; C 9.63 11.44 2.96; C 8.86 3.61 5.21; C 9.34 4.09 3.84; C 9.70 2.98 2.90; C 9.18 1.73 2.87; C 9.84 0.87 1.85; C 10.99 1.73 1.29; C 10.75 3.14 1.86; C 3.82 4.34 6.48; C 3.48 4.99 5.13; C 4.13 4.28 3.98; C 3.53 3.65 2.93; C 4.57 3.09 2.03; C 5.85 3.46 2.68; C 5.57 4.15 3.82"}}, {"copies": 8, "per_nm²": 5.1, "each_further_copy_eV": {"rev-vdW-DF2": 7.39, "r²SCAN+rVV10": 8.26, "optB88-vdW": 7.03, "RPBE": 10.12, "range": "3.09 eV, 38% of their mean size (1.23 eV without RPBE)", "signs": "agree"}, "mean_of_all_copies_eV": {"rev-vdW-DF2": 6.51, "r²SCAN+rVV10": 7.3, "optB88-vdW": 6.29, "RPBE": 8.78}, "in_rev-vdW-DF2": {"copies_by_their_bonds": {"C to 1 Si": 8}, "bonds_to_the_slab_Å": {"C–Si": "1.93 to 1.94"}, "to_the_nearest_other_copy_Å": "3.02 to 3.16", "mean_bader_charge_e": -0.6, "work_function_eV": 4.24, "largest_move_of_a_slab_atom_Å": 0.22, "structure_Å": "C 1.09 2.47 6.48; C 2.24 2.54 5.46; C 1.80 2.18 4.07; C 0.69 2.84 3.41; C 0.41 2.20 2.25; C 1.38 1.09 2.06; C 2.26 1.19 3.25; C 8.97 5.99 6.17; C 9.47 6.64 4.87; C 9.80 5.61 3.84; C 9.26 5.41 2.60; C 9.79 4.14 2.03; C 10.76 3.67 3.05; C 10.76 4.53 4.09; C 4.90 8.44 6.48; C 6.05 8.51 5.46; C 5.61 8.15 4.07; C 4.50 8.81 3.42; C 4.21 8.18 2.25; C 5.18 7.06 2.06; C 6.07 7.16 3.25; C -0.41 11.96 6.17; C 0.10 12.61 4.87; C 0.43 11.58 3.84; C -0.11 11.38 2.60; C 0.42 10.10 2.03; C 1.39 9.64 3.05; C 1.38 10.51 4.09; C 0.28 6.48 6.63; C 0.35 7.57 5.55; C 0.45 7.00 4.17; C -0.53 6.93 3.22; C -0.05 6.13 2.06; C 1.37 5.83 2.41; C 1.64 6.34 3.64; C 9.39 9.88 6.58; C 9.01 10.82 5.43; C 9.08 10.18 4.08; C 8.05 9.97 3.21; C 8.53 9.16 2.06; C 9.98 9.00 2.32; C 10.29 9.62 3.50; C 9.65 0.50 6.63; C 9.72 1.59 5.55; C 9.82 1.02 4.17; C 8.84 0.96 3.22; C 9.32 0.16 2.06; C 10.74 -0.14 2.41; C 11.01 0.37 3.64; C 5.59 3.91 6.58; C 5.21 4.85 5.43; C 5.28 4.21 4.08; C 4.25 4.00 3.21; C 4.72 3.19 2.06; C 6.18 3.03 2.32; C 6.49 3.64 3.50"}}], "denser_layers": "With 9 copies PET-MAD's relaxations left no such layer: two copies came within bonding distance (31 starts); a copy rose out of contact with the slab (1 start). DFT didn't try that count. So the last row is where the search ended, and a real layer may saturate before or after it.", "whether_the_methods_agree_on_further_copies": {"margin_eV": 0.05, "on_each_member's_sign": {"agree": 7, "disagree": 0}, "on_each_pair's_order": {"agree": 14, "disagree": 5, "too_close_to_tell": 2}}, "run_times": ["a search for a fragment's layers with the learned potential PET-MAD (288 atoms): 13,536 s on 16 vCPUs (AMD EPYC).", "anneals by molecular dynamics, and relaxations with a learned potential, and not DFT, 7 runs (112 to 224 atoms): 112 to 157 s each on one shared H100.", "relaxations with a learned potential, and not DFT, 7 runs (112 to 224 atoms): 2 to 3 s each on one shared H100.", "rev-vdW-DF2 relaxation of a slab in our DFT code, 31 runs (96 to 224 atoms): 55 to 517 s each on 16 vCPUs (AMD EPYC, Intel Xeon).", "rev-vdW-DF2 single point on a slab in our DFT code, with a search for lower electronic states, 9 runs (96 to 224 atoms): 26 to 510 s each on 16 vCPUs (AMD EPYC).", "r²SCAN+rVV10 single point on a slab in our DFT code, with a search for lower electronic states, 8 runs (96 to 224 atoms): 161 to 296 s each on 16 vCPUs (AMD EPYC, Intel Xeon).", "optB88-vdW single point on a slab in our DFT code, with a search for lower electronic states, 8 runs (96 to 224 atoms): 31 to 69 s each on 16 vCPUs (AMD EPYC).", "RPBE single point on a slab in our DFT code, with a search for lower electronic states, 8 runs (96 to 224 atoms): 26 to 68 s each on 16 vCPUs (AMD EPYC, Intel Xeon)."]}